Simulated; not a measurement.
{"property": "charge levels of a point defect", "host": "zinc-blende InP", "formula": "InP", "space_group": "F-43m", "defect": "a vacancy of P", "symbol": "v_P", "method": "The defects' values and the gaps are calculated by DFT, and not measured. The main ones are the hybrid HSE06's, with r²SCAN's beside them where those were obtained. The program is the DFT code, a plane-wave PAW code, at 420 eV, with one mean-value k-point in each supercell. In every functional the cell is held at r²SCAN's lattice, and the host's sites and the distances between them are r²SCAN's. At each charge r²SCAN relaxed many starts in the small cell (sites, bonds made or broken, spins and random moves), and the best of those in the main cell. HSE06 then relaxed the best few at the charges that might be stable, with further starts where a carrier might settle on one atom. In the main cell the lowest states' energies add r²SCAN's change from that k-point to a 2×2×2 mesh. Charged cells have Kumagai and Oba's correction (Phys. Rev. B 89, 195205), by our own code, with the static permittivity. Band edges are the perfect crystal's in the same functional, a hybrid's from a coarse mesh plus r²SCAN's change to a fine one, and they aren't shifted to the measured gap. As a check of the size, r²SCAN's lowest structures were relaxed again in the large cell. There is no spin–orbit coupling, dispersion term or vibrational energy. Each run's spin is collinear and fixed. Open shells with no net spin were tried only on dangling bonds in a covalent crystal, or where some moments had turned over by themselves. Holes on separate anions were mostly tried only with parallel spins, so their net spin is undecided.", "known_error": "Against 60 measured levels of pairs, most of them in Si and none a deep one in an oxide, this method's HSE06 missed by 0.09 eV on average and by at most 0.42, so close levels or spins may be in the wrong order, and 14 of the 60 came out metastable or at or beyond a band's edge. Against 18 measured binding energies HSE06 missed by 0.21 eV on average and by at most 0.74, nearly always binding too strongly. Other functionals' values weren't checked against measurements. Levels in wide-gap oxides and nitrides are probably less sure, since they move with the share of exact exchange. The large cell moved about 95% of r²SCAN's levels and bindings by 0.09 eV or less, though it tends to move a layered host's further. Searching 61 defects again, with three times the random moves, found a lower state in HSE06 for 5 of them, by 0.2 to 0.5 eV, and at 7 of 183 stable charges.", "definitions": "Each charge has the lowest sites, shape and spin that were found for it, so a level may join states on unlike sites. Levels are thermodynamic. Stable charges, structures and unlabelled values are HSE06's. A level at or just beyond an edge is of a localised state, and may lie inside the real gap, above all where HSE06's is too narrow. Another functional's values are for the same charges, from its own valence band, and may lie outside its own gap. They're left out where no such state was obtained in it, or its lowest isn't counted. A state isn't counted if a carrier has over 30% of its weight spread on the far half of the atoms, so shallow, hydrogen-like levels are missing, and such a donor or acceptor shows as charged across the gap. Nor is one in which the host breaks down at an extreme charge, by joining its anions with more holes than the parts bring or by further atoms leaving their sites, though most that have a milder charge's shape do count, as do most pairs with v_O at +2. Such states weren't searched in full. A state's energy is its cell's less the perfect cell's, with its electrons exchanged at the valence band's top and no reservoir for its atoms. Its nearest atoms are in Å from its middle. An atom's moment is the spin in its share of the cell, which can be a neighbour's dangling bond's. A small v is a vacancy.", "notes_with_values_in_HSE06_unless_they_name_another_method": [], "band_gap_eV": {"HSE06": 1.35, "r2SCAN": 1.03}, "stable_charges_in_HSE06": [3, 1, -1], "charge_transition_levels": [{"transition": "(+3/+1)", "above_valence_band_eV": {"HSE06": 0.29, "r2SCAN": -0.04, "r2SCAN_in_the_large_cell": -0.04}, "below_conduction_band_in_HSE06_eV": 1.06}, {"transition": "(+1/-1)", "above_valence_band_eV": {"HSE06": 1.08, "r2SCAN": 0.77, "r2SCAN_in_the_large_cell": 0.77}, "below_conduction_band_in_HSE06_eV": 0.27}], "levels_of_metastable_charges_between": [{"transition": "(+3/+2)", "above_valence_band_eV": {"HSE06": 0.46, "r2SCAN": 0.11, "r2SCAN_in_the_large_cell": 0.12}, "below_conduction_band_in_HSE06_eV": 0.89}, {"transition": "(+2/+1)", "above_valence_band_eV": {"HSE06": 0.11, "r2SCAN": -0.2, "r2SCAN_in_the_large_cell": -0.2}, "below_conduction_band_in_HSE06_eV": 1.24}, {"transition": "(+1/0)", "above_valence_band_eV": {"HSE06": 1.22, "r2SCAN": 0.86, "r2SCAN_in_the_large_cell": 0.85}, "below_conduction_band_in_HSE06_eV": 0.13}, {"transition": "(0/-1)", "above_valence_band_eV": {"HSE06": 0.95, "r2SCAN": 0.69, "r2SCAN_in_the_large_cell": 0.68}, "below_conduction_band_in_HSE06_eV": 0.4}], "states": [{"method": "HSE06, with r²SCAN's change to the finer mesh in its energy", "charge": 3, "stable_for_fermi_levels_eV": [0.0, 0.29], "net_spin_μB": 0, "structure": "A 4-fold site of P is empty.", "energy_eV": {"HSE06": 757.526}, "of_which_Kumagai_Oba_correction_eV": 0.671, "nearest_atoms": ["In 1.82 -1.82 1.82", "In 1.82 1.82 -1.82", "In -1.82 -1.82 -1.82", "In -1.83 1.83 1.82"]}, {"method": "HSE06, with r²SCAN's change to the finer mesh in its energy", "charge": 2, "stable_for_fermi_levels_eV": null, "net_spin_μB": 1, "structure": "A 4-fold site of P is empty. Its largest moments, in μB, are 0.17 on In, 0.17 on In, 0.17 on In and 0.14 on In.", "energy_eV": {"HSE06": 757.985}, "of_which_Kumagai_Oba_correction_eV": 0.266}, {"method": "HSE06, with r²SCAN's change to the finer mesh in its energy", "charge": 1, "stable_for_fermi_levels_eV": [0.29, 1.08], "net_spin_μB": 0, "structure": "A 4-fold site of P is empty. Of the host's other atoms, these have drawn together: In–In from 4.18 to 3.37 Å.", "energy_eV": {"HSE06": 758.099}, "of_which_Kumagai_Oba_correction_eV": 0.046, "nearest_atoms": ["In -1.39 1.20 1.19", "In -1.39 -1.19 -1.20", "In 1.64 1.68 -1.68", "In 1.68 -1.71 1.71"], "next_state_found": {"method": "HSE06, with r²SCAN's change to the finer mesh in its energy", "higher_by_eV": {"HSE06": 0.03}, "net_spin_μB": 0, "structure": "A 4-fold site of P is empty."}}, {"method": "HSE06, with r²SCAN's change to the finer mesh in its energy", "charge": 0, "stable_for_fermi_levels_eV": null, "net_spin_μB": 1, "structure": "A 4-fold site of P is empty. Its largest moments, in μB, are 0.16 on In, 0.13 on In, 0.13 on In and 0.10 on In.", "energy_eV": {"HSE06": 759.317}, "of_which_Kumagai_Oba_correction_eV": 0}, {"method": "HSE06, with r²SCAN's change to the finer mesh in its energy", "charge": -1, "stable_for_fermi_levels_eV": [1.08, 1.35], "net_spin_μB": 0, "structure": "A 4-fold site of P is empty. Of the host's other atoms, these have drawn together: In–In from 4.18 to 3.09 Å and In–In from 4.18 to 3.08 Å.", "energy_eV": {"HSE06": 760.264}, "of_which_Kumagai_Oba_correction_eV": 0.124, "nearest_atoms": ["In 1.59 1.09 -1.09", "In -1.59 1.10 1.09", "In -1.59 -1.09 -1.10", "In 1.60 -1.09 1.09"]}, {"method": "HSE06, with r²SCAN's change to the finer mesh in its energy", "charge": -2, "stable_for_fermi_levels_eV": null, "net_spin_μB": 1, "structure": "A 4-fold site of P is empty. Of the host's other atoms, these have drawn together: In–In from 4.18 to 3.07 Å and In–In from 4.18 to 3.12 Å. Its largest moments, in μB, are 0.15 on In and 0.13 on In.", "energy_eV": {"HSE06": 762.153}, "of_which_Kumagai_Oba_correction_eV": 0.411}], "search": {"charges_tried": [-3, -2, -1, 0, 1, 2, 3, 4, 5], "r2SCAN_relaxations_in_the_small_cell": 456, "r2SCAN_relaxations_in_the_main_cell": 79, "HSE06_relaxations": 15}, "host_crystal": {"lattice": "relaxed in r²SCAN", "primitive_cell_Å": ["2.9536 -2.9536 0.0000", "-2.9536 0.0000 -2.9536", "2.9536 2.9536 0.0000"], "atoms_Å": ["In 0.0000 0.0000 0.0000", "P 1.4768 -1.4768 -1.4768"], "static_permittivity_in_r2SCAN_xx_yy_zz": [12.7, 12.7, 12.7], "supercells": {"small": {"atoms": 64, "nearest_image_Å": 11.8}, "main": {"atoms": 216, "nearest_image_Å": 17.7, "matrix": [[-3, -6, -3], [-3, 0, 3], [-3, 0, -3]], "k_point": [0.23, -0.23, -0.25]}, "large": {"atoms": 512, "nearest_image_Å": 23.6}}}, "run_times": ["search of many r²SCAN relaxations, four at a time, in the small cell, 9 runs (63 atoms): 825 to 2,061 s each on 16 vCPUs (AMD EPYC).", "r²SCAN relaxation, in the main cell, 80 runs: 4 to 19 s each on one H100.", "HSE06 band edges, in the primitive cell (2 atoms): 10 s on 32 vCPUs (AMD EPYC).", "r²SCAN band edges, in the primitive cell, 2 runs (2 atoms): 5 to 24 s each on 32 vCPUs (AMD EPYC).", "HSE06 relaxation, in the main cell, 16 runs: 12 to 43 s each on one H100.", "r²SCAN single point, in the main cell on 2×2×2 k-points, 20 runs: 8 to 16 s each on one H100.", "r²SCAN single point, in the main cell, 9 runs: 4 to 6 s each on one H100.", "r²SCAN relaxation, in the large cell, 7 runs: 12 to 38 s each on one H100."]}